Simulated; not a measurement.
{"formula": "ZrTiCu2Sn4", "space_group": "P4mm", "property": "orbital make-up of the electronic states", "method": {"name": "r²SCAN, with Löwdin's projections of the states", "program": "our DFT code", "known_error": "In our tests on 61 crystals, our DFT code and VASP agreed within 0.05 eV on a centre and 1 point on a share nine times in ten, but another choice of orbitals often changes a share by 10 to 60% of itself, and typically moves a centre by 0.1 eV, or by 0.3 for an early metal's d and 0.7 for a metal's p."}, "notes": ["Our DFT code projects the states on free atoms' orbitals, made orthogonal by Löwdin's method, and our own script averages over energy, so counts and shares are approximate.", "A shell's centre is the mean energy of the middle 80% of its filled states, over all its element's atoms, and its marks are the means around their 10% and 90% points. Its count includes its share of the bonds, so a formally empty shell has one too.", "Energies are from the Fermi level, and states are counted down to −12 eV, or −17 for Zr 4d, Ti 3d, Sn 5s and Sn 5p. A shell may have gaps between its marks, so its centre is a mean and needn't be a level. Weight in a distant band can pull a mark far out, and the centre too.", "Densities of states are of both spins, and are converged to about 5%, except beside narrow peaks and in dips. Those at the Fermi level are averaged over about 0.1 eV, so beside a steep edge they take in its tail.", "The rest of the states lies in shells that aren't named, such as most elements' outer s, or in no orbital, as between the atoms. Most metals' empty p shells aren't projected on, so their neighbours' counts and shares take in part of that weight.", "These states are calculated without spin–orbit coupling, which would split Sn 5p.", "The remaining notes are on the crystal's structure and ground state.", "r²SCAN puts grey tin, the reference for Sn, about 0.1 eV per atom too far below white tin, the metal (against the real difference in Mehl et al., arXiv:2010.07168). So a metal's formation energy can be about 0.1 eV too high for each Sn atom, as our fit to measured intermetallics also finds, with a wide scatter. That changes its energy above the hull only where elemental Sn is a competing phase."], "structure": {"cell": {"a": 4.123, "c": 9.112}, "sites": [["Zr", "1a", 0, 0, 0], ["Ti", "1b", 0.5, 0.5, 0.4994], ["Cu", "2c", 0.5, 0, 0.7414], ["Sn", "1a", 0, 0, 0.567], ["Sn", "1b", 0.5, 0.5, 0.9183], ["Sn", "2c", 0.5, 0, 0.2564]], "relaxed_in": "r²SCAN", "starting_structure": "a calculated one from the Open Quantum Materials Database"}, "values": {"filled_shells": {"Zr 4d": {"electrons_per_atom": 3.3, "centre_eV": -2.07, "lower_mark_eV": -6.0, "upper_mark_eV": -0.3}, "Ti 3d": {"electrons_per_atom": 3.0, "centre_eV": -1.46, "lower_mark_eV": -4.7, "upper_mark_eV": -0.2}, "Cu 3d": {"electrons_per_atom": 9.7, "centre_eV": -3.32, "lower_mark_eV": -4.2, "upper_mark_eV": -2.3}, "Sn 5s": {"electrons_per_atom": 1.4, "centre_eV": -7.7, "lower_mark_eV": -10.3, "upper_mark_eV": -2.9}, "Sn 5p": {"electrons_per_atom": 2.9, "centre_eV": -3.28, "lower_mark_eV": -7.3, "upper_mark_eV": -0.9}}, "states_at_the_fermi_level_per_eV_per_atom": 0.57, "mean_states_per_eV_per_atom_in_ranges_from_the_fermi_level": {"−1.5 to 0 eV": 0.56, "−0.3 to 0 eV": 0.58, "0 to 0.3 eV": 0.41, "0 to 1.5 eV": 0.52}, "shares_at_the_fermi_level_percent": {"Ti 3d": 36, "Zr 4d": 24, "Sn 5p": 23, "Cu 3d": 5, "Sn 5s": 3, "the rest": 8}, "states_at_the_fermi_level_per_eV_per_atom_of_its_element": {"Zr 4d": 1.1, "Ti 3d": 1.66, "Cu 3d": 0.12, "Sn 5s": 0.036, "Sn 5p": 0.27}}, "ground_state": {"method": "r²SCAN", "program": "our DFT code", "energy_above_hull_meV_per_atom": 38, "magnetic_order": "none"}, "notes_on_the_results": {"notes": ["Within 1.5 eV of the Fermi level the density of states, per eV and atom and averaged over about 0.1 eV, is highest (1.22) at +1.30 eV. It stays above half of that from +1.07 to +1.48 eV. Within 1.5 eV of the Fermi level it is lowest (0.28) at +0.40 eV."]}, "run_times": {"this_property": ["Our DFT code, r²SCAN single point with density of states (8 atoms, 324 k-points, 2,048-point k-mesh for the density of states): 28 s on 16 vCPUs (AMD EPYC)."]}}